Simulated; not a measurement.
{"formula": "GdIr2Si2", "space_group": "P4/nmm", "property": "Mössbauer parameters", "of": {"nucleus": "193Ir"}, "method": {"name": "r²SCAN", "program": "dft", "known_error": "These runs use the DFT code's usual PAW data, as the ground state did."}, "notes": ["The hyperfine field rests on the calculated magnetic order, leaves out its orbital and dipolar parts, which can be as large, and isn't given as a value. It has hardly been tested at this nucleus, and may be several times off.", "Spin–orbit coupling is left out, which can move the gradients at and beside Gd and Ir. In our tests it moved some heavy elements' by next to nothing, and Bi's in Bi₂Se₃ by over half.", "The gradients are those of the magnetic state, whose order, uneven filling of the orbitals or slight distortion can give a site a gradient or an asymmetry that the structure's symmetry forbids.", "The remaining notes are on the crystal's structure and ground state.", "r²SCAN can choose the wrong magnetic order in a metal."], "caution": "Some of these results are doubtful; see the notes after them.", "structure": {"origin_choice": 2, "cell": {"a": 4.126, "c": 9.828}, "sites": [["Gd", "2c", 0.25, 0.25, 0.2547], ["Ir", "2a", 0.75, 0.25, 0], ["Ir", "2c", 0.25, 0.25, 0.6281], ["Si", "2b", 0.75, 0.25, 0.5], ["Si", "2c", 0.25, 0.25, 0.87]], "relaxed_in": "r²SCAN", "starting_structure": "a calculated one from the Open Quantum Materials Database"}, "values": {"sites": {"Ir1": {"isomer_shift_mm_per_s": 0.02, "quadrupole_splitting_mm_per_s": 1.8, "Vzz_1e21_V_per_m2": 11.7, "asymmetry": 0, "Vzz_axis": "along c", "contact_hyperfine_field_T": null}, "Ir2": {"isomer_shift_mm_per_s": 1.4, "quadrupole_splitting_mm_per_s": -0.27, "Vzz_1e21_V_per_m2": -1.77, "asymmetry": 0, "Vzz_axis": "along c (towards a neighbouring Si)", "contact_hyperfine_field_T": null}}, "mean_isomer_shift_mm_per_s": 0.71}, "ground_state": {"method": "r²SCAN", "program": "dft", "energy_above_hull_meV_per_atom": 32, "magnetic_order": "antiferromagnetic"}, "notes_on_the_results": {"notes": ["The parameters are for atoms at rest. Velocities are for the γ ray of 73 keV. The splitting has the sign of eQVzz, for the ground level's tabulated quadrupole moment Q of +751 mb (Stone, IAEA, INDC(NDS)-0833, 2021). A site's number counts its element's sites in the structure's order.", "At Ir1 the calculation gives a contact hyperfine field of zero.", "At Ir2, a coarser mesh of k-points changes the quadrupole splitting by 0.05 mm/s.", "At Ir2 the calculation gives a contact hyperfine field of size 28.6 T.", "By Löwdin's projections in the DFT code, Ir1's d orbitals hold 8.09 electrons, and dxy + dx²−y² − (dxz + dyz)/2 − dz² is −0.20, with z along the axis of Vzz; Ir2's d orbitals hold 8.14 electrons, and dxy + dx²−y² − (dxz + dyz)/2 − dz² is −0.02, with z along the axis of Vzz. These counts move charge from anions to cations, so they compare only between sites with like neighbours, and to about 0.03 electron. A positive imbalance makes Vzz more positive, but uneven p orbitals, which aren't counted, often outweigh it.", "The isomer shift is against Ir metal, from the density at the nucleus by a straight line that is fitted to the measured shifts of 7 sites. So few sites make the known error itself unsure, and five of them are complex ions, which we calculated in salts of our own choice.", "The remaining notes are on the crystal's structure and ground state.", "The crystal lies 32 meV per atom above another structure of this formula, one from the Materials Project in space group I4/mmm."]}, "run_times": {"this_property": ["r²SCAN single point with electric field gradients (10 atoms, 2,352 k-points, spin-polarised): 2.6 min on 16 vCPUs (Intel Xeon).", "r²SCAN single point with electric field gradients on a coarser k-mesh as a check (10 atoms, 1,152 k-points, spin-polarised): 6.5 min on 4 vCPUs (Intel Xeon).", "r²SCAN single point (10 atoms, 576 k-points, spin-polarised): 31 s on 16 vCPUs (AMD EPYC).", "Together these used 75 vCPU-minutes."]}}